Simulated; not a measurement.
{"material": "amorphous SiO₂/largely crystalline HfO₂ with an oxide layer of 75% Sr and 25% Ga", "family": "dipole layers between amorphous silica and largely crystalline hafnia", "design": {"dopant": "Sr", "codopant": "Ga", "share": 25}, "added_cations_1e14_per_cm2": {"Ga": 1.81, "Sr": 5.44}, "method": "Learned potentials made this structure. NEP89 quenched the two films, and PET-MAD relaxed them, and then, with every mass set to 25 u, melted the middle of the stack at 5000 K, held it at 3200 K for 4.5 ps, cooled it to 1400 K in 9 ps and then to 100 K, and relaxed it. r²SCAN at 500 eV (PAW, Γ point, dipole correction) then relaxed it for up to 12 steps, towards 0.12 eV/Å. Atoms tagged 0 stayed where the potentials put them, and those tagged 2 moved as one body. The undoped stacks' and crystalline oxides' values were calculated beforehand in the DFT code, with the same PAW files. A threshold shift is the vacuum step of a blank, which is the same stack with a layer of HfO₂, less this stack's.", "check_against_measurements": "This method missed its check: for six elements, differences between mean shifts were 0.32 V off, where 0.25 was allowed and predicting no change gives 0.44. That supports a large change's direction, and not its size. The other quantities are unchecked. No measured shift was compared for Ga. Measured with Sr alone, in other stacks: the most negative of five caps of unknown dose (Kirsch et al., Applied Physics Letters, 2008), whose shifts were 0.25 to 0.6 V in size (Sivasubramani et al., VLSI Symposium 2007).", "limits": "There is no silicon channel, gate metal or fixed charge, and the layer was put at the interface by hand. The potentials have no explicit long-range electrostatics. PET-MAD's energies favour large dipoles more than r²SCAN's do, so it probably exaggerates differences between layers. The slab's free faces can set its gap. The melt's height is fixed by an assumed volume for each oxide, which the added thickness mostly repeats.", "note": "This is one small glass. Its step scatters from glass to glass by 0.6 to 1.2 V, depending on the layer, so only the mean of many is a prediction. A state's shares are as the DFT code divides it among the atoms, and another division would give other shares.", "zero_of_the_shifts": "The blank only adds HfO₂ to HfO₂, which should shift nothing, yet its vacuum step lies 0.26 ± 0.05 V from that of the stack with no layer, for an unknown cause. So the zero of these shifts is unsure by about that much, and those from the blank were mostly more negative than the measured ones.", "threshold_shift_of_all_cells_V": {"mean": -0.777, "standard_error": 0.074, "cells": 128, "mean_from_the_stack_with_no_layer": -0.512}, "r2SCAN": {"vacuum_step_hafnia_less_silica_eV": -1.297, "slab_gap_eV": 3.802, "highest_filled_state_shares": {"Si": 0.01, "O": 0.94, "Hf": 0.01, "Ga": 0.03, "Sr": 0.02}, "lowest_empty_state_shares": {"Si": 0.02, "O": 0.55, "Hf": 0.2, "Ga": 0.02, "Sr": 0.21}, "threshold_shift_V": -0.212, "largest_force_left_eV_per_angstrom": 0.101, "dopants": {"Ga": {"effective_coordination_number": 4.06, "oxygen_bond_angstrom": 1.881, "share_of_its_oxygens_on_Si": 0.11, "share_of_its_oxygens_on_Hf": 0.67}, "Sr": {"effective_coordination_number": 4.92, "oxygen_bond_angstrom": 2.557, "share_of_its_oxygens_on_Si": 0.52, "share_of_its_oxygens_on_Hf": 0.38}}, "Si_O_Si_bridges": 45, "oxygens_on_one_Si": 6, "O_O_bonds": 0}, "structure_from_the_learned_potentials": {"cell_angstrom": [10.5, 10.5, 29.0], "elements": "Si O O O O O O Si O Si O O Si O Si Si O O O O O O O Si O Si Si Si O Si O O Si O Si O O O Si Si O O O O O O Si Si O O O O O O Si Si O O O O O Si Si O O O O Si O Si O Si O Hf Hf O Hf Hf Hf O O Hf Hf O O Hf Hf O Hf O O O O O O O Hf O Hf Hf O O O Hf O O O O O O Hf O O Hf O O O Hf O O O Hf O O O Hf O Hf O O O O O O O Hf Hf O Hf Hf O O O O O Ga Sr O O O O Sr O Sr O Sr Sr O Sr Ga O", "tags": "00010101010100010110011010101001110000010110100111100011001011001011111012222121222122121121212221111221221122111111122222211221112121211221211111111111111111111", "positions_angstrom": [[4.192, 7.309, 6.29], [10.113, 2.678, 6.966], [5.676, 0.878, 5.168], [6.312, 5.225, 12.289], [7.445, 2.252, 6.673], [5.686, 9.773, 12.495], [2.158, 2.069, 6.444], [4.549, 9.531, 11.327], [2.629, 6.923, 6.062], [2.74, 3.758, 13.038], [1.363, 6.406, 8.39], [4.326, 6.996, 12.593], [7.486, 5.762, 8.624], [6.693, 7.176, 8.511], [5.198, 10.013, 5.987], [8.502, 0.295, 9.777], [8.448, 8.192, 6.423], [10.308, 7.536, 10.334], [9.088, 4.99, 12.395], [10.499, 6.681, 6.022], [5.989, 3.708, 5.3], [3.767, 2.885, 10.329], [2.236, 6.814, 10.95], [3.377, 1.341, 7.24], [3.148, 9.1, 12.048], [1.363, 6.176, 6.762], [0.145, 1.237, 11.615], [5.959, 2.256, 6.05], [4.244, 0.518, 10.84], [1.162, 3.162, 7.126], [6.44, 9.789, 7.008], [7.741, 5.469, 10.195], [0.896, 6.468, 9.973], [9.861, 0.144, 10.647], [8.837, 1.728, 7.27], [5.156, 6.067, 5.93], [8.263, 9.516, 8.826], [6.666, 4.734, 7.67], [5.213, 7.354, 9.128], [10.358, 4.182, 11.763], [4.788, 8.552, 5.384], [5.802, 1.963, 12.287], [4.919, 6.068, 10.124], [4.737, 2.256, 7.15], [7.283, 0.421, 10.815], [1.644, 3.34, 8.681], [6.424, 5.077, 6.076], [6.761, 0.568, 12.337], [7.805, 0.511, 13.504], [3.76, 4.617, 12.128], [9.802, 2.65, 11.633], [8.926, 6.031, 7.94], [8.643, 1.626, 8.878], [3.774, 10.405, 6.656], [4.322, 1.951, 11.546], [7.805, 5.85, 11.807], [4.245, 7.67, 7.887], [7.83, 5.786, 5.575], [5.08, 8.625, 10.132], [1.404, 4.589, 6.439], [1.802, 7.491, 13.602], [2.748, 7.514, 12.32], [8.938, 6.659, 6.43], [8.978, 0.225, 6.658], [0.319, 0.461, 12.98], [2.813, 1.052, 8.737], [0.419, 4.945, 10.461], [2.388, 2.289, 9.657], [1.498, 1.695, 10.844], [4.865, 5.713, 11.719], [7.854, 7.318, 12.433], [8.029, 9.513, 7.216], [9.574, 7.214, 18.072], [9.518, 1.572, 23.406], [4.27, 9.405, 22.305], [0.771, 7.966, 23.829], [6.019, 1.57, 23.406], [2.667, 0.363, 19.722], [9.518, 6.821, 23.405], [6.172, 7.142, 17.923], [2.52, 8.289, 22.012], [7.768, 9.408, 22.308], [2.519, 6.818, 23.402], [4.28, 1.65, 19.978], [0.766, 5.526, 23.771], [0.769, 4.155, 22.303], [4.235, 3.096, 18.53], [7.764, 5.528, 23.778], [0.74, 8.381, 18.622], [0.728, 4.45, 20.086], [7.77, 2.72, 23.832], [0.738, 7.023, 20.068], [6.019, 3.041, 22.016], [4.298, 9.611, 20.18], [7.77, 7.969, 23.832], [4.268, 7.966, 23.831], [7.767, 4.158, 22.306], [7.697, 2.045, 16.428], [0.684, 3.416, 18.274], [7.817, 8.378, 18.238], [7.751, 6.932, 19.864], [2.519, 3.038, 22.011], [4.267, 2.717, 23.83], [4.28, 8.254, 17.988], [7.764, 0.279, 23.78], [9.507, 0.319, 21.821], [7.736, 9.61, 20.015], [5.825, 9.697, 18.093], [0.771, 2.717, 23.83], [2.514, 0.314, 21.82], [2.521, 5.823, 19.675], [9.313, 4.447, 18.142], [4.263, 4.449, 20.186], [5.934, 0.456, 19.72], [4.253, 6.901, 19.568], [0.88, 3.744, 16.328], [4.098, 7.99, 16.042], [0.769, 9.405, 22.304], [9.518, 8.293, 22.017], [6.014, 0.318, 21.82], [0.766, 0.276, 23.773], [4.269, 4.156, 22.303], [2.515, 5.564, 21.819], [2.204, 7.096, 17.955], [3.06, 4.047, 14.581], [6.019, 6.818, 23.405], [6.013, 5.567, 21.819], [6.05, 5.78, 19.591], [9.772, 1.96, 18.484], [7.749, 4.392, 20.153], [4.269, 0.275, 23.776], [7.682, 9.358, 16.378], [6.02, 8.291, 22.017], [7.693, 1.637, 19.875], [9.506, 5.568, 21.82], [7.746, 3.007, 18.364], [9.378, 0.439, 19.709], [9.518, 3.042, 22.017], [2.519, 1.569, 23.403], [9.42, 5.797, 19.672], [4.268, 5.524, 23.775], [2.636, 4.496, 18.184], [6.012, 4.266, 18.2], [2.078, 1.992, 18.741], [5.352, 0.304, 15.268], [2.305, 2.69, 15.82], [3.065, 9.986, 14.769], [3.315, 2.212, 12.822], [1.17, 4.035, 12.77], [9.642, 9.689, 18.199], [1.593, 1.105, 15.449], [9.926, 8.626, 12.284], [3.943, 2.66, 16.604], [2.295, 6.073, 15.766], [2.541, 9.576, 18.168], [9.679, 1.134, 15.149], [5.638, 2.67, 14.9], [0.782, 9.902, 20.16], [6.299, 8.455, 14.57], [6.562, 0.408, 16.64], [5.929, 1.732, 18.104]]}, "structure_after_r2SCAN": {"cell_angstrom": [10.5, 10.5, 29.0], "elements": "Si O O O O O O Si O Si O O Si O Si Si O O O O O O O Si O Si Si Si O Si O O Si O Si O O O Si Si O O O O O O Si Si O O O O O O Si Si O O O O O Si Si O O O O Si O Si O Si O Hf Hf O Hf Hf Hf O O Hf Hf O O Hf Hf O Hf O O O O O O O Hf O Hf Hf O O O Hf O O O O O O Hf O O Hf O O O Hf O O O Hf O O O Hf O Hf O O O O O O O Hf Hf O Hf Hf O O O O O Ga Sr O O O O Sr O Sr O Sr Sr O Sr Ga O", "tags": "00010101010100010110011010101001110000010110100111100011001011001011111012222121222122121121212221111221221122111111122222211221112121211221211111111111111111111", "positions_angstrom": [[4.192, 7.309, 6.29], [10.113, 2.678, 6.966], [5.676, 0.878, 5.168], [6.236, 5.229, 12.301], [7.445, 2.252, 6.673], [5.629, 9.818, 12.449], [2.158, 2.069, 6.444], [4.513, 9.562, 11.268], [2.629, 6.923, 6.062], [2.677, 3.856, 12.939], [1.363, 6.406, 8.39], [4.215, 6.996, 12.595], [7.486, 5.762, 8.624], [6.693, 7.176, 8.511], [5.198, 10.013, 5.987], [8.47, 0.301, 9.777], [8.448, 8.192, 6.423], [10.273, 7.546, 10.324], [9.008, 4.966, 12.382], [10.499, 6.681, 6.022], [5.989, 3.708, 5.3], [3.747, 2.898, 10.288], [2.192, 6.766, 10.898], [3.377, 1.341, 7.24], [3.095, 9.104, 11.922], [1.363, 6.176, 6.762], [0.13, 1.216, 11.634], [5.959, 2.256, 6.05], [4.191, 0.563, 10.844], [1.162, 3.162, 7.126], [6.44, 9.789, 7.008], [7.691, 5.423, 10.186], [0.834, 6.458, 9.951], [9.801, 0.142, 10.686], [8.837, 1.728, 7.27], [5.156, 6.067, 5.93], [8.263, 9.516, 8.826], [6.666, 4.734, 7.67], [5.213, 7.354, 9.128], [10.271, 4.173, 11.717], [4.788, 8.552, 5.384], [5.792, 2.018, 12.236], [4.904, 6.094, 10.117], [4.737, 2.256, 7.15], [7.204, 0.454, 10.749], [1.644, 3.34, 8.681], [6.424, 5.077, 6.076], [6.723, 0.6, 12.288], [7.825, 0.453, 13.388], [3.706, 4.63, 11.984], [9.767, 2.62, 11.652], [8.926, 6.031, 7.94], [8.643, 1.626, 8.878], [3.774, 10.405, 6.656], [4.31, 2.005, 11.522], [7.735, 5.836, 11.788], [4.245, 7.67, 7.887], [7.83, 5.786, 5.575], [5.085, 8.658, 10.096], [1.404, 4.589, 6.439], [1.634, 7.585, 13.456], [2.659, 7.543, 12.237], [8.938, 6.659, 6.43], [8.978, 0.225, 6.658], [0.399, 0.415, 12.976], [2.813, 1.052, 8.737], [0.297, 4.94, 10.401], [2.368, 2.282, 9.654], [1.466, 1.69, 10.831], [4.811, 5.752, 11.702], [7.776, 7.317, 12.358], [8.029, 9.513, 7.216], [9.406, 7.757, 17.841], [9.341, 2.124, 23.152], [4.093, 9.957, 22.051], [0.595, 8.518, 23.576], [5.842, 2.122, 23.153], [2.486, 0.906, 19.477], [9.341, 7.373, 23.151], [6.018, 7.686, 17.653], [2.343, 8.84, 21.759], [7.591, 9.96, 22.054], [2.343, 7.37, 23.148], [4.095, 2.184, 19.745], [0.589, 6.077, 23.518], [0.592, 4.706, 22.05], [4.09, 3.626, 18.309], [7.587, 6.08, 23.525], [0.578, 8.916, 18.381], [0.559, 5.006, 19.831], [7.593, 3.272, 23.578], [0.568, 7.575, 19.829], [5.843, 3.592, 21.763], [4.128, 10.154, 19.92], [7.594, 8.521, 23.579], [4.092, 8.518, 23.577], [7.591, 4.71, 22.053], [7.546, 2.427, 16.216], [0.504, 3.957, 18.031], [7.655, 8.896, 18.028], [7.577, 7.461, 19.624], [2.342, 3.59, 21.758], [4.09, 3.269, 23.577], [4.071, 8.801, 17.754], [7.588, 0.83, 23.527], [9.33, 0.87, 21.568], [7.579, 10.148, 19.761], [5.651, 10.251, 17.839], [0.595, 3.268, 23.576], [2.338, 0.866, 21.566], [2.355, 6.362, 19.429], [9.145, 4.994, 17.886], [4.099, 5.006, 19.941], [5.762, 1.007, 19.478], [4.091, 7.443, 19.307], [0.765, 4.233, 16.1], [3.925, 8.484, 15.821], [0.593, 9.956, 22.05], [9.341, 8.844, 21.763], [5.838, 0.869, 21.567], [0.589, 0.827, 23.52], [4.092, 4.707, 22.05], [2.339, 6.116, 21.566], [2.04, 7.633, 17.72], [2.998, 4.3, 14.433], [5.843, 7.37, 23.152], [5.836, 6.119, 21.565], [5.878, 6.312, 19.327], [9.591, 2.511, 18.261], [7.572, 4.922, 19.891], [4.093, 0.827, 23.522], [7.564, 9.816, 16.161], [5.843, 8.843, 21.764], [7.534, 2.164, 19.648], [9.33, 6.12, 21.566], [7.586, 3.515, 18.131], [9.216, 0.971, 19.457], [9.342, 3.594, 21.763], [2.342, 2.12, 23.15], [9.253, 6.329, 19.422], [4.092, 6.076, 23.521], [2.485, 5.039, 17.934], [5.844, 4.823, 17.919], [1.861, 2.532, 18.542], [5.204, 0.755, 15.016], [2.108, 3.037, 15.7], [2.837, 10.467, 14.397], [3.293, 2.298, 12.806], [1.112, 4.07, 12.676], [9.497, 10.258, 17.906], [1.368, 1.466, 15.38], [9.834, 8.613, 12.29], [3.756, 3.02, 16.462], [2.209, 6.386, 15.613], [2.371, 10.115, 17.93], [9.467, 1.107, 15.206], [5.458, 3.12, 14.71], [0.601, 10.434, 19.908], [6.118, 8.694, 14.589], [6.398, 0.856, 16.383], [5.778, 2.315, 17.918]]}, "run_times": ["melt and quench of 2 cells with the learned potential PET-MAD, 64 runs (161 atoms): 2,079 to 7,228 s each on 4 vCPUs (AMD EPYC, Intel Xeon).", "r²SCAN relaxation, 128 runs (161 atoms): 100 to 903 s each on 16 vCPUs (AMD EPYC, Intel Xeon).", "HSE06 single point, 4 runs (161 atoms): 386 to 603 s each on 16 vCPUs (AMD EPYC)."]}